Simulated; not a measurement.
{"formula": "SrAg2SiS4", "space_group": "I222", "property": "point defect", "of": {"defect": "Cd on Ag's site"}, "method": {"name": "HSE06 supercell at one k-point, with the atoms held where r²SCAN left them after a search in PBEsol, and corrected for its size", "program": "VASP 6.6.1, with our DFT code for the band gap and the permittivities, and pydefect 0.10.1 for the correction"}, "notes": ["Charges from +1 to −1 were calculated, in a supercell of 48 atoms whose images lie 10.2 Å apart. There, at one mean-value k-point, away from Γ, VASP relaxed twelve defect structures with PBEsol, and then, with r²SCAN, the best at each charge that the defect held. A relaxation stops, often at its first step in the second functional, once it is predicted to gain under 4 meV more in the first or 8 meV in the second, and that gain is counted. One that runs out of steps may have up to 50 meV left. The size correction (after Kumagai and Oba) uses a static permittivity of 10.4 to 14.7 by axis.", "Only the nearest neighbours are listed, so longer bonds may be left out.", "The remaining notes are on the crystal's structure and ground state.", "r²SCAN puts Cu's and Ag's filled d levels too high, so such a compound's gap is typically 0.6 to 1.1 eV too narrow, and can close."], "caution": "Some of these results are doubtful; see the notes after them.", "structure": {"cell": {"a": 6.747, "b": 6.841, "c": 7.626}, "sites": [["Ag", "4i", 0, 0, 0.2966], ["Sr", "2b", 0.5, 0, 0], ["Si", "2d", 0, 0.5, 0], ["S", "8k", 0.1827, 0.3164, 0.8422]], "relaxed_in": "r²SCAN", "starting_structure": "a calculated one, made by putting other elements into a structure from the Materials Project or the Crystallography Open Database and relaxing it with the learned potential PET-OMat"}, "values": {"host_band_gap_eV": 1.71, "stable_charges": [1, 0, -1], "transition_levels": [{"charges": "+1/0", "above_valence_band_eV": 1.15, "below_conduction_band_eV": 0.56}, {"charges": "0/-1", "above_valence_band_eV": 1.17, "below_conduction_band_eV": 0.53}]}, "ground_state": {"method": "r²SCAN", "program": "our DFT code", "energy_above_hull_meV_per_atom": 0, "magnetic_order": "none"}, "notes_on_the_results": {"notes": ["VASP then ran HSE06 on four of the defect's structures and on the perfect cell, with the atoms held. Those are the states that were stable in r²SCAN or might become so, and the hybrid hasn't tested any other charge. The valence-band top is the perfect cell's highest level, moved by r²SCAN's step from its k-point to the true top, and the gap of 1.7 eV is HSE06's by our DFT code.", "As the Fermi level rises through the gap, the defect's charge goes from +1 to 0, then −1. (+1/0) lies 1.15 eV above the valence-band top and 0.56 eV below the conduction-band bottom. (0/−1) lies 1.17 eV above the valence-band top and 0.53 eV below the conduction-band bottom.", "Counting from the valence-band top, the study from r²SCAN's energies, in the same gap, has (+1/0) at 0.96 eV; (0/−1) unsettled at 1.28 eV. That study's energy at a charge of 0 isn't plain r²SCAN's, whose self-interaction tends to spread a carrier. The trapped electron's energy is taken from its orbital, as calculated in the same structure without that carrier. Not all of that study's levels are settled.", "At a charge of +1, it has 4 S at 2.52 to 2.64 Å, where Ag had 4 S at 2.51 to 2.71 Å. At a charge of 0, with one unpaired electron and 51% of the atoms' spin on one Cd and one Ag, it has 4 S at 2.67 to 2.71 Å and 1 Ag at 2.82 Å, where Ag had 4 S at 2.51 to 2.71 Å, and lies 1.0 Å off the site. At a charge of −1, it has 1 Ag at 2.72 Å, 4 S at 2.76 to 2.83 Å and 2 Sr at 3.40 to 3.43 Å, where Ag had 4 S at 2.51 to 2.71 Å, and lies 1.2 Å off the site.", "With self-interaction taken out, the study in r²SCAN traps an electron 0.75 eV from the conduction-band bottom, at a charge of 0. Methods can differ by half an eV or more on such a carrier, even on one structure.", "The charge 0 is stable by only 0.01 eV, which is within this method's error, so it may not be stable at all."], "on_the_method": {"known_error": "Twenty donors' levels were 0.13 eV from measured ones on average, but the eight deeper than 0.1 eV were 0.3 off and the worst 1.2."}}, "run_times": {"this_property": ["Our DFT code, r²SCAN single point (8 atoms, 4×4×4 k-mesh): 5 s on 4 vCPUs (AMD EPYC).", "Our DFT code, HSE06 single point (8 atoms, 96 k-points): 4.3 min on 16 vCPUs (AMD EPYC).", "Our DFT code, r²SCAN single point with band energies (8 atoms, 108 k-points, bands at 4 k-points): 11 s on 4 vCPUs (AMD EPYC).", "Our DFT code, r²SCAN DFPT Γ-point phonons, permittivity and Born charges with their ground state (8 atoms, 96 k-points, further k-points of its own for the field's response): 96 s on 4 vCPUs (Intel Xeon Platinum 8488C).", "pydefect, finite-size charge corrections, 17 runs: 2 to 3 s each on 4 vCPUs (AMD EPYC), summing to 41 s.", "Its runs, timed or not, include those on the perfect crystal, and the semilocal search for the defect's structures."]}}